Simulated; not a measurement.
{"formula": "ZrV6Sn6", "space_group": "P6/mmm", "property": "optical response and colour of a metal", "method": {"name": "r²SCAN", "program": "dft", "known_error": "In our tests on 21 metals, its reflectance near 633 nm missed the measured one by 4 percentage points in the median, but by 19 to 28 in copper, TiN and AuAl₂, and in an earlier test by 38 in VN."}, "notes": ["The spectrum is that of independent particles, without local fields or spin–orbit coupling. The free electrons' damping isn't calculated, but taken as 0.1 eV. The transitions between bands are smeared by 0.1 eV, and their lifetimes, which would smooth peaks and dips, are left out.", "A reflectance is a flat surface's at normal incidence, and the colour is that of its mirror reflection in daylight. They and ε are means over polarisations. The film is free-standing and has that mean ε, and the sunlight is AM1.5G. The sphere is far smaller than the wavelength, and a value for a range is a mean over photon energy.", "These are the figures of the magnetic order that is given, and can change much with that order. The plasma energy and colour can be far off if the moments are false. Its magnetic order, with its orbitals, has less symmetry than the structure, and so adds to any difference between polarisations. Domains, or warmth, would average that part out.", "The lowest plasmon is taken as the first energy at which ε₁ rises through zero with an ε₂ under 2, or under 5 if that zero is sharp. The strongest peak of energy loss can lie far higher. Over 8 eV ε₁ often grazes zero, so the plasmon can be many eV wide, and another zero could have counted. Its energy hasn't been tested against measurement."], "caution": "The crystal's structure or ground state is in some doubt; see the notes after the results.", "values": {"unscreened_plasma_energy_of_free_electrons_eV": 2.24, "least_unscreened_plasma_energy_over_polarisations_eV": 2.08, "polarisation_of_plasmon_and_onset": "along c", "lowest_plasmon_eV": 16.2, "interband_onset_eV": null, "reflectance_percent": {"450 nm": 45, "550 nm": 49, "633 nm": 50, "650 nm": 50}, "permittivity_at_633_nm": {"ε1": 4.7, "ε2": 20}, "interband_ε2": {"0.5 eV": 59, "0.75 eV": 43, "1 eV": 33, "1.25 eV": 27, "1.5 eV": 25, "2 eV": 20, "3 eV": 14, "5 eV": 15}, "colour_CIELAB": {"L*": 76, "a*": 0, "b*": 4, "C*": 4}, "sunlight_absorbed_by_an_opaque_piece_percent": 47, "daylight_through_a_10_nm_film_percent": 25, "width_of_hyperbolic_range_eV": 0.0, "absorption_of_a_small_sphere_in_water_um2_per_um3": {"400 to 700 nm": 13, "700 to 1350 nm": 4.9}, "mean_interband_ε2_from_800_to_2500_nm": 35}, "structure": {"cell": {"a": 5.461, "c": 9.196}, "sites": [["Zr", "1a", 0, 0, 0], ["V", "6i", 0.5, 0, 0.2469], ["Sn", "2c", "1/3", "2/3", 0], ["Sn", "2d", "1/3", "2/3", 0.5], ["Sn", "2e", 0, 0, 0.3279]], "relaxed_in": "r²SCAN", "starting_structure": "a guess, made by putting other elements into another crystal's structure, and relaxing or resizing it with learned potentials"}, "ground_state": {"method": "r²SCAN", "program": "dft", "energy_above_hull_meV_per_atom": 0, "magnetic_order": "ferrimagnetic"}, "notes_on_the_results": {"notes": ["The free electrons' plasma energy is 2.24 eV (2.2 across c and 2.3 along c). The plasmon is given for light polarised along c, where the crystal conducts best. That polarisation's ε₁ first rises through zero at 0.36 eV, but with an ε₂ of 79 that is too damped to count as a plasmon. The lowest zero that is sharp, or has little loss, is the plasmon at 16.20 eV.", "Up to 8 eV, the mean ε₂ of the transitions between bands has a local peak of 17 at 4.8 eV. For light polarised along c, the ε₂ of the transitions between bands is already over 1 at 0.3 eV, the lowest energy that is looked at, so no onset is given. A clear window, in which it stays under 1 just above the plasmon, is looked for only where the plasmon lies under 5 eV.", "At 633 nm, depending on the polarisation, it reflects 48% across c and 55% along c, a contrast of 8 points by the unrounded values.", "The absorption of a small sphere of it in water has no strong, clear peak between 0.5 and 5 eV, but rises to 35 μm² per μm³ by 5 eV. The sphere's plasmon needs ε₁ near −3.5 and a small ε₂.", "From 2.11 eV to 2.31 eV, ε₁ is negative for one polarisation and positive for another, and that is the widest of several such stretches. But to count as hyperbolic it has to be larger in size than ε₂ in both, and no such range is 0.05 eV wide. Within that stretch it comes nearest at 2.20 eV, where ε is 5.5 + 18i across c and −0.38 + 19i along c.", "The remaining notes are on the crystal's structure and ground state.", "Only some starts reach its moments, and DFT often gives such a metal moments that the real one lacks, so this one's may not be real.", "In its magnetic order, a distortion strains the crystal by up to 0.3%, which is averaged out in the structure that is given."]}, "run_times": {"this_property": ["r²SCAN single point with independent-particle optics (13 atoms, 600 k-points, 194 bands, k·p interpolation between the k-points, spin-polarised): 3.4 min on 16 vCPUs (AMD EPYC)."]}}